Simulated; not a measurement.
{"step": "Ni(tmeda)Cl2* + Al(C2H5)2* → Ni(tmeda)Cl* + Al(C2H5)2Cl*", "abbreviations": {"tmeda": "tetramethylethylenediamine, C6H16N2"}, "face": "NiAl(100)", "about": "Part of a network of reactions for the thermal atomic layer deposition of NiAl on itself. The slab was cut from the crystal at rev-vdW-DF2's lattice (a = 2.881 Å), and is 8.6 Å thick, with its lowest 57% of atoms held and Al outermost. In rev-vdW-DF2 its surface energy is 26% above that of the lowest face that was tried, (110), at chemical potentials midway between those of the film's equilibria with its two neighbouring solids. In rev-vdW-DF2's tests of this slab with Cl, CO and an adatom, a finer k-mesh than the energies' moved an energy of adsorption by up to 0.02 eV (1.4%), a wider cell (where the site was the same) by 0.007 eV (0.4%), and more held layers by 0.03 eV (1.9%), where the percentages are of those energies' mean size.", "method": "Plane-wave PAW DFT in our DFT code. rev-vdW-DF2 made the structures and vibrations, from starts that learned potentials proposed, and r²SCAN+rVV10, optB88-vdW and RPBE are single points on those structures. optB88-vdW is close kin to rev-vdW-DF2, so their agreement shows little, and RPBE has no dispersion, so it binds large fragments too weakly. A star marks what is adsorbed. Each fragment is alone in its cell on a clean face, where a film that grows is crowded and rough. Energies are electronic, with no zero-point energy unless they say so. The slab is Al72Ni54, with its lowest 72 atoms held, in a cell of 1.49 nm² by 30 Å, with a dipole correction. Its k-mesh is 2×2 shifted for structures and 3×3 shifted for energies, which are extrapolated from a Gaussian smearing of 0.2 eV. Each energy had a search for lower electronic states. rev-vdW-DF2's also tested for a magnet, and the other methods have spin only where it found one. Wavenumbers are with the slab held still, so by the reduced mass the stretch of a bond to one of its atoms is too low, by up to about half where that atom is much the lighter. Reactants and products are each at their lowest found, and apart, from runs that aren't among those timed here. For a metal complex that any cycle doses, a whole silane, H2, O2, O3 and N2O, that is only among the forms in which it lands from the gas. Atoms count as bonded within 1.22 times the sum of their covalent radii plus 0.1 Å, and hollows of different stacking aren't told apart.", "search": "The learned potential PET-MAD began 36 scans and 80 guesses with the bonds half made, and refined the lowest. Another learned potential climbed from 32 copies of the lowest tops. A second search began from a low pose of Ni(tmeda)Cl2* that DFT had relaxed. DFT tried 2 of the lowest paths, and a lower one may exist. Moves between sites and conformers are taken to be faster than the step. One calculator jumped between all these structures, which is the likely cause of any warning on its trajectory's energy.", "known_errors": ["Against 15 barriers of small molecules on Ru, Rh, Ir and NiAl, derived from measurements (three are those of functionals that match molecular beams, one of them RPBE), the mean absolute error was 0.41 eV (46% of the mean size) in rev-vdW-DF2, 0.50 (55%) in r²SCAN+rVV10, 0.35 (39%) in optB88-vdW and 0.16 (18%) in RPBE. On average rev-vdW-DF2 put the 7 from the gas 0.56 eV (77%) too low, the 5 splittings on the surface 0.29 eV (31%) too low and the 3 recombinations 0.28 eV (22%) too high. In rev-vdW-DF2, 29 differences between them of over 0.2 eV (0.87 on average) were 58% off, and 86% had the right sign. So rev-vdW-DF2 missed our pass mark (0.2 eV and 25%, with differences under 50% off and 85% right in sign). RPBE met it. Trends between faces are barely tested. No measured case had a halogen, a precursor or a large ligand, or was on Mo or a silicide.", "In all 26 whole reactions that were checked against tabulated enthalpies (of metal halides, carbonyls and RuO₄), all four methods put the way from the gaseous precursor to the film too far uphill, by a mean 1.6 to 1.9 eV a molecule (47% to 57% of the mean size). Their spread doesn't show this error, and how it's shared among the steps is unknown.", "A random 162 steps were searched again on PET-MAD alone, about three times as hard and from another seed. In rev-vdW-DF2 its top was over 0.1 eV lower (about 14% of a typical barrier) in 24, and that much higher in 11. Only 10 of the lower ones were converged saddles that lead to the products, and those were at most 0.5 eV lower.", "As a test of the program alone, VASP made r²SCAN+rVV10 single points on the same structures for 1099 steps of smaller fragments without spin. Its barriers differed from our DFT code's by a mean 0.004 eV (0.6% of their mean size), and by at most 0.03."], "outcome": "The top is a saddle that was converged on DFT's forces, with a negative curvature along its mode. DFT relaxations from its two sides gave the structures before and after it. Those could stop at 0.05 eV/Å, so either may be a shelf and no true minimum.", "top_above_the_reactants_eV": {"rev-vdW-DF2": 0.3, "r²SCAN+rVV10": 0.4, "optB88-vdW": 0.28, "RPBE": 0.52, "range": "0.24 eV, 64% of their mean size (0.12 eV without RPBE)"}, "reaction_energy_eV": {"rev-vdW-DF2": -0.07, "r²SCAN+rVV10": 0.0, "optB88-vdW": -0.09, "RPBE": -0.09, "range": "0.09 eV, of values near zero (0.09 eV without RPBE)", "signs": "too near zero to tell"}, "rates": {"about": "By transition-state theory, at kT/h over the highest in free energy of the top and the two sides, with no tunnelling, diffusion or count of equivalent paths. Where two fragments meet, a constant is per site, and is to be multiplied by both coverages. The adsorbate's atoms vibrate harmonically on a rigid slab, with imaginary modes and those under 50 cm⁻¹ raised to that, which understates the entropy of what is loosely bound.", "°C": [200, 300, 400], "forward": {"rev-vdW-DF2_zero_point_change_to_the_top_eV": 0.0, "rev-vdW-DF2_prefactor_over_the_top_at_300_°C_per_s": "9.7e+11", "log10_rate_constant_per_s": {"rev-vdW-DF2": [8.8, 9.3, 9.7], "r²SCAN+rVV10": [7.8, 8.5, 9.0], "optB88-vdW": [9.0, 9.5, 9.9], "RPBE": [6.5, 7.4, 8.1], "range": [2.5, 2.1, 1.8], "range_without_RPBE": [1.2, 1.0, 0.9]}}, "backward": {"rev-vdW-DF2_zero_point_change_to_the_top_eV": -0.02, "rev-vdW-DF2_prefactor_over_the_top_at_300_°C_per_s": "1.8e+12", "log10_rate_constant_per_s": {"rev-vdW-DF2": [8.5, 9.2, 9.7], "r²SCAN+rVV10": [8.2, 8.9, 9.5], "optB88-vdW": [8.5, 9.1, 9.6], "RPBE": [6.0, 7.1, 7.9], "range": [2.5, 2.1, 1.8], "range_without_RPBE": [0.3, 0.3, 0.2]}}}, "in_rev-vdW-DF2": {"apart": {"Ni(tmeda)Cl2*": "Ni to 4 Al; N to 1 Al; Cl to 1 Al (×2)", "Al(C2H5)2*": "Al to 4 Al; C to 1 Al", "Al(C2H5)2Cl*": "Al to 2 Al; C to 1 Al; Cl to 1 Al", "Ni(tmeda)Cl*": "Ni to 4 Al and 1 Ni; N to 1 Al; Cl to 1 Al"}, "along_the_path": {"before": {"eV_against_the_top_on_the_structures_mesh": -0.3, "parting_Ni1–Cl26_Å": 2.46, "forming_Cl26–Al28_Å": 4.17, "bonded": "Ni to 4 Al and 1 Ni; N to 1 Al; Cl to 1 Al (×2); Al to 4 Al; C to 1 Al"}, "top": {"eV_against_the_top_on_the_structures_mesh": 0.0, "parting_Ni1–Cl26_Å": 3.9, "forming_Cl26–Al28_Å": 3.13, "bonded": "Ni to 4 Al and 1 Ni; N to 1 Al; Cl to 2 Al; Cl to 1 Al; Al to 4 Al; C to 1 Al"}, "after": {"eV_against_the_top_on_the_structures_mesh": -0.12, "parting_Ni1–Cl26_Å": 4.58, "forming_Cl26–Al28_Å": 2.47, "bonded": "Ni to 4 Al; N to 1 Al; Cl to 1 Al (×2); Al to 4 Al; C to 1 Al"}}, "at_the_top": {"bonds_to_the_slab_Å": {"Ni1–Al(s)": [2.37, 2.39, 2.5, 2.54], "Ni1–Ni(s)": [2.77], "N6–Al(s)": [2.24], "Cl26–Al(s)": [2.33, 2.77], "Cl27–Al(s)": [2.29], "Al28–Al(s)": [2.7, 2.74, 2.76, 2.93], "C29–Al(s)": [2.15]}, "own_bonds_Å": {"C2–N6": 1.49, "N6–C7": 1.49, "N6–C11": 1.5, "C11–C14": 1.52, "Ni1–N17": 2.1, "C14–N17": 1.49, "N17–C18": 1.48, "N17–C22": 1.49, "Ni1–Cl27": 2.51, "Al28–C29": 2.35, "C29–C32": 1.53, "Al28–C36": 2.01, "C36–C39": 1.53}, "bader_charge_e": -3.22, "bader_charges_e": {"Ni1": -0.99, "C2": 0.26, "N6": -1.09, "C7": 0.27, "C11": 0.27, "C14": 0.29, "N17": -0.92, "C18": 0.29, "C22": 0.28, "Cl26": -0.86, "Cl27": -0.79, "Al28": 1.09, "C29": -0.81, "C32": 0.02, "C36": -0.61, "C39": 0.03}, "work_function_eV": {"clean": 4.24, "with_it": 3.23}, "d_band_centre_of_the_bonded_atoms_when_clean_eV": -1.96, "largest_move_of_a_slab_atom_Å": 0.19, "wavenumbers_cm-1": "45i 52 59 67 74 77 80 84 94 95 114 119 130 136 138 144 147 162 165 167 179 201 209 211 222 228 233 235 240 260 272 277 290 295 306 308 343 351 354 439 448 468 495 496 525 555 617 783 805 843 871 904 931 935 956 966 979 981 990 1004 1053 1064 1077 1092 1115 1132 1151 1155 1167 1173 1182 1209 1216 1222 1264 1300 1338 1353 1357 1370 1374 1383 1393 1393 1406 1413 1417 1418 1420 1422 1424 1426 1436 1439 1440 1443 1443 1449 1451 1459 2830 2862 2875 2884 2892 2892 2894 2896 2898 2903 2908 2916 2927 2952 2954 2958 2962 2980 2981 2984 2989 3000 3009 3020 3049 3070", "structure_Å": "Ni1 0.00 0.00 1.36; C2 5.42 -1.04 2.76; H3 6.29 -1.56 2.32; H4 5.38 0.00 2.40; H5 5.53 -1.03 3.86; N6 4.17 -1.75 2.40; C7 4.24 -3.10 3.02; H8 3.38 -3.72 2.72; H9 5.15 -3.60 2.67; H10 4.27 -3.01 4.12; C11 3.05 -0.95 2.99; H12 2.91 -0.06 2.34; H13 3.39 -0.58 3.97; C14 1.76 -1.73 3.14; H15 1.81 -2.33 4.07; H16 1.64 -2.44 2.30; N17 0.53 -0.90 3.19; C18 0.68 0.21 4.16; H19 0.97 -0.19 5.16; H20 1.42 0.93 3.82; H21 -0.29 0.73 4.25; C22 -0.55 -1.81 3.65; H23 -0.30 -2.20 4.65; H24 -1.50 -1.28 3.68; H25 -0.63 -2.66 2.95; Cl26 0.97 3.72 2.05; Cl27 -2.26 0.61 2.26; Al28 4.07 4.15 1.99; C29 6.41 4.13 2.22; H30 7.36 3.65 1.93; H31 5.97 3.33 2.85; C32 6.73 5.37 3.06; H33 7.19 5.10 4.03; H34 7.45 6.03 2.54; H35 5.84 5.98 3.28; C36 3.67 4.26 3.96; H37 2.99 3.42 4.19; H38 4.60 4.07 4.53; C39 3.04 5.58 4.41; H40 3.72 6.43 4.25; H41 2.77 5.58 5.48; H42 2.12 5.80 3.84; Ni(s) -0.12 0.10 -1.41; Al(s) -0.02 2.15 0.01; Al(s) 1.91 0.21 -0.02; Al(s) -2.11 0.13 0.03; Al(s) -0.06 -1.94 -0.03; Al(s) 4.01 -1.92 0.17; Al(s) 1.94 4.19 -0.01; Al(s) 3.97 2.20 0.12; Al(s) 3.94 6.20 0.16; Al(s) 6.06 4.25 0.11"}}, "notes": ["Whatever has over nine atoms other than H is in a wider cell than the rest. Each energy is taken against its own cell's clean slab.", "Past the top further bonds part, to give Ni(tmeda)Cl* + Al(C2H5)Cl* + C2H5*, so the path doesn't end at the equation's products, and any backward rate follows only from detailed balance."], "run_times": ["a search for a fragment's poses with the learned potential PET-MAD (153 atoms): 1,703 s on 16 vCPUs (AMD EPYC).", "a search for a step's saddles with the learned potential PET-MAD, 2 runs (168 atoms): 3,471 to 7,438 s each on 16 vCPUs (Intel Xeon).", "rev-vdW-DF2 search for a saddle and its ends in our DFT code, with the learned potential PET-MAD choosing the steps, 3 runs (168 atoms): 1,135 to 2,825 s each on 16 vCPUs (AMD EPYC, Intel Xeon).", "rev-vdW-DF2 relaxation of a slab in our DFT code (126 atoms): 69 s on 16 vCPUs (Intel Xeon).", "rev-vdW-DF2 single point on a slab in our DFT code, with a search for lower electronic states, 3 runs (126 to 168 atoms): 56 to 1,028 s each on 16 vCPUs (AMD EPYC, Intel Xeon).", "r²SCAN+rVV10 single point on a slab in our DFT code, with a search for lower electronic states, 2 runs (126 to 168 atoms): 351 to 584 s each on 16 vCPUs (AMD EPYC).", "optB88-vdW single point on a slab in our DFT code, with a search for lower electronic states, 2 runs (126 to 168 atoms): 109 to 435 s each on 16 vCPUs (AMD EPYC, Intel Xeon).", "RPBE single point on a slab in our DFT code, with a search for lower electronic states, 2 runs (126 to 168 atoms): 76 to 129 s each on 16 vCPUs (AMD EPYC, Intel Xeon).", "searches for saddles and their ends with a learned potential, and not DFT (168 atoms): 38 s on one shared H100.", "rev-vdW-DF2 relaxation of a held top in our DFT code, with the learned potential PET-MAD choosing the steps (168 atoms): 515 s on 16 vCPUs (Intel Xeon).", "rev-vdW-DF2 force constants of an adsorbate by finite differences in our DFT code, 7 runs (168 atoms): 957 to 2,796 s each on 16 vCPUs (AMD EPYC, Intel Xeon)."]}